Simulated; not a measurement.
{"series": "The ions of Co(CO)X, in the gas", "what_changes": "the ligand X", "about": "These values are gathered from the members' own records, and the series may have further members that aren't given here. A pair of members is compared in the methods that have both. The methods disagree on it if two put it in opposite orders, each by more than any stated margin, and it's otherwise too close to tell if one is within that margin. Signs are counted likewise. A percentage is null where the mean size is within the margin. Agreement between methods doesn't show that they're right.", "quantities": [{"quantity": "the vertical ionisation energy, in eV", "methods_and_checks": ["Single points in PySCF, in a triple-zeta basis with diffuse functions (quadruple zeta for CCSD(T)), on ωB97X-D3(BJ) structures, with a shared spin–orbit shift and, unless the value is vertical, zero-point energy. A member may never have been made. The check that follows covers only the members that are marked as within it. On 24 measured vertical ionisation energies of transition metals' compounds (d⁰ and d¹⁰ halides and oxides, metallocenes and two carbonyls), ωB97M-V is off by a mean of 0.22 eV (2.3%), which passes the limit of 5% that was set beforehand, as do its trends."], "members": [{"member": "CoCp(CO) (X = Cp)", "note": "It's within the check.", "ωB97M-V": 7.47, "PBE0-D3(BJ)": 7.44, "r²SCAN-D4": 7.57, "B2GP-PLYP-D3(BJ)": 7.96, "CCSD(T)": 7.59}, {"member": "Co(MeCp)(CO) (X = MeCp, methylcyclopentadienyl)", "note": "It's within the check. In the reference determinant of B2GP-PLYP-D3(BJ), Co(MeCp)(CO) is a mixture of spins (⟨S²⟩ is 2.17, against 2.00 for a pure triplet), which makes B2GP-PLYP-D3(BJ) less sure.", "ωB97M-V": 7.34, "PBE0-D3(BJ)": 7.3, "r²SCAN-D4": 7.42, "B2GP-PLYP-D3(BJ)": 7.81}, {"member": "Co(allyl)(CO) (X = allyl, allyl)", "note": "In ωB97M-V, Co(allyl)(CO)⁺ at the neutral's structure is a mixture of spins (⟨S²⟩ is 1.19, against 0.75 for a pure doublet), and no energy is corrected for that.", "ωB97M-V": 6.99, "PBE0-D3(BJ)": 7.08, "r²SCAN-D4": 7.15, "B2GP-PLYP-D3(BJ)": 7.22, "CCSD(T)": 7.08}, {"member": "CoH(CO) (X = H)", "ωB97M-V": 8.71, "PBE0-D3(BJ)": 8.75, "r²SCAN-D4": 9.09, "B2GP-PLYP-D3(BJ)": 9.13, "CCSD(T)": 8.72}, {"member": "CoMe(CO) (X = Me)", "ωB97M-V": 8.37, "PBE0-D3(BJ)": 8.38, "r²SCAN-D4": 8.61, "B2GP-PLYP-D3(BJ)": 8.89, "CCSD(T)": 8.46}, {"member": "Co(SiH3)(CO) (X = SiH3, silyl)", "note": "In ωB97M-V, Co(SiH3)(CO)⁺ at the neutral's structure is a mixture of spins (⟨S²⟩ is 1.63, against 0.75 for a pure doublet), and no energy is corrected for that.", "ωB97M-V": 8.64, "PBE0-D3(BJ)": 8.65, "r²SCAN-D4": 8.77, "B2GP-PLYP-D3(BJ)": 8.72, "CCSD(T)": 8.74}, {"member": "Co(SiCl3)(CO) (X = SiCl3, trichlorosilyl)", "note": "The methods disagree on the form of Co(SiCl3)(CO): another is lower in r²SCAN-D4, by up to 0.12 eV. In ωB97M-V, Co(SiCl3)(CO)⁺ at the neutral's structure is a mixture of spins (⟨S²⟩ is 1.62, against 0.75 for a pure doublet), and no energy is corrected for that.", "ωB97M-V": 9.1, "PBE0-D3(BJ)": 9.03, "r²SCAN-D4": 9.02, "B2GP-PLYP-D3(BJ)": 9.18, "CCSD(T)": 9.22}, {"member": "CoF(CO) (X = F)", "ωB97M-V": 9.29, "PBE0-D3(BJ)": 9.39, "r²SCAN-D4": 9.68, "B2GP-PLYP-D3(BJ)": 9.79, "CCSD(T)": 9.39}, {"member": "CoCl(CO) (X = Cl)", "ωB97M-V": 9.24, "PBE0-D3(BJ)": 9.22, "r²SCAN-D4": 9.35, "B2GP-PLYP-D3(BJ)": 9.76, "CCSD(T)": 9.31}, {"member": "CoBr(CO) (X = Br)", "ωB97M-V": 9.04, "PBE0-D3(BJ)": 8.98, "r²SCAN-D4": 9.06, "B2GP-PLYP-D3(BJ)": 9.61, "CCSD(T)": 9.12}, {"member": "CoI(CO) (X = I)", "note": "The double hybrid lies 0.78 eV outside the other functionals' range for this value. Either side may be wrong, as where one determinant describes a species badly. In B2GP-PLYP-D3(BJ), CoI(CO)⁺ at the neutral's structure slid away from the electronic state that it started in.", "ωB97M-V": 8.56, "PBE0-D3(BJ)": 8.51, "r²SCAN-D4": 8.55, "B2GP-PLYP-D3(BJ)": 9.34, "CCSD(T)": 8.68}, {"member": "Co(acac)(CO) (X = acac, acetylacetonato)", "ωB97M-V": 7.61, "PBE0-D3(BJ)": 7.61, "r²SCAN-D4": 7.76, "B2GP-PLYP-D3(BJ)": 8.16}], "agreement": {"margin": 0.05, "all methods": {"on_each_member's_sign": {"agree": 12, "disagree": 0}, "on_each_pair's_order": {"agree": 56, "disagree": 7, "too_close_to_tell": 3}}, "PBE0-D3(BJ) against ωB97M-V": {"on_each_member's_sign": {"agree": 12, "disagree": 0}, "on_each_pair's_order": {"agree": 64, "disagree": 0, "too_close_to_tell": 2}, "mean_difference": -0.00167, "mean_absolute_difference_as_percent_of_the_mean_size": 0.5, "mean_absolute_difference_in_changes_between_members_as_percent_of_their_mean_size": 6.8}, "r²SCAN-D4 against ωB97M-V": {"on_each_member's_sign": {"agree": 12, "disagree": 0}, "on_each_pair's_order": {"agree": 61, "disagree": 2, "too_close_to_tell": 3}, "mean_difference": 0.139, "mean_absolute_difference_as_percent_of_the_mean_size": 1.8, "mean_absolute_difference_in_changes_between_members_as_percent_of_their_mean_size": 17.4}, "B2GP-PLYP-D3(BJ) against ωB97M-V": {"on_each_member's_sign": {"agree": 12, "disagree": 0}, "on_each_pair's_order": {"agree": 59, "disagree": 5, "too_close_to_tell": 2}, "mean_difference": 0.434, "mean_absolute_difference_as_percent_of_the_mean_size": 5.2, "mean_absolute_difference_in_changes_between_members_as_percent_of_their_mean_size": 24.2}, "CCSD(T) against ωB97M-V": {"on_each_member's_sign": {"agree": 10, "disagree": 0}, "on_each_pair's_order": {"agree": 42, "disagree": 0, "too_close_to_tell": 3}, "mean_difference": 0.09, "mean_absolute_difference_as_percent_of_the_mean_size": 1.1, "mean_absolute_difference_in_changes_between_members_as_percent_of_their_mean_size": 4.1}}}, {"quantity": "the adiabatic ionisation energy, in eV", "methods_and_checks": ["Single points in PySCF, in a triple-zeta basis with diffuse functions (quadruple zeta for CCSD(T)), on ωB97X-D3(BJ) structures, with a shared spin–orbit shift and, unless the value is vertical, zero-point energy. A member may never have been made. Each ion has the lowest form that any start reached. Other isomers weren't searched for, and may lie lower. The check that follows covers only the members that are marked as within it. On 23 measured adiabatic ionisation energies of transition metals' compounds (small oxides, carbonyls, Cp compounds and three monofluorides), ωB97M-V is off by a mean of 0.22 eV (2.9%), which passes the limit of 5% that was set beforehand, as do its trends."], "members": [{"member": "CoCp(CO) (X = Cp)", "note": "It's within the check. The methods disagree on the spin of CoCp(CO)⁺: the doublet is lower in r²SCAN-D4, by up to 0.11 eV. The relaxed CoCp(CO)⁺ is taken as the quartet in every method.", "ωB97M-V": 7.19, "PBE0-D3(BJ)": 7.27, "r²SCAN-D4": 7.57, "B2GP-PLYP-D3(BJ)": 7.75, "CCSD(T)": 7.42}, {"member": "Co(MeCp)(CO) (X = MeCp, methylcyclopentadienyl)", "note": "It's within the check. The methods disagree on the spin of Co(MeCp)(CO)⁺: the doublet is lower in r²SCAN-D4 and B2GP-PLYP-D3(BJ), by up to 0.31 eV. The relaxed Co(MeCp)(CO)⁺ is taken as the quartet in every method. In the reference determinant of B2GP-PLYP-D3(BJ), Co(MeCp)(CO) is a mixture of spins (⟨S²⟩ is 2.17, against 2.00 for a pure triplet), which makes B2GP-PLYP-D3(BJ) less sure.", "ωB97M-V": 7.06, "PBE0-D3(BJ)": 7.11, "r²SCAN-D4": 7.37, "B2GP-PLYP-D3(BJ)": 7.6}, {"member": "Co(allyl)(CO) (X = allyl, allyl)", "note": "In ωB97M-V, Co(allyl)(CO)⁺ is a mixture of spins (⟨S²⟩ is 0.99, against 0.75 for a pure doublet), and no energy is corrected for that.", "ωB97M-V": 6.77, "PBE0-D3(BJ)": 6.92, "r²SCAN-D4": 7.02, "B2GP-PLYP-D3(BJ)": 7.09, "CCSD(T)": 6.85}, {"member": "CoH(CO) (X = H)", "note": "The methods disagree on the spin of CoH(CO)⁺: the doublet is lower in r²SCAN-D4, by up to 0.13 eV. The relaxed CoH(CO)⁺ is taken as the quartet in every method.", "ωB97M-V": 8.13, "PBE0-D3(BJ)": 8.27, "r²SCAN-D4": 8.7, "B2GP-PLYP-D3(BJ)": 8.66, "CCSD(T)": 8.27}, {"member": "CoMe(CO) (X = Me)", "ωB97M-V": 7.73, "PBE0-D3(BJ)": 7.82, "r²SCAN-D4": 8.11, "B2GP-PLYP-D3(BJ)": 8.36, "CCSD(T)": 7.96}, {"member": "Co(SiH3)(CO) (X = SiH3, silyl)", "note": "Co(SiH3)(CO)⁺ has 1 new Co–H contact at a bonding distance (1.70 Å). So this value isn't comparable with an intact ion's. In ωB97M-V, Co(SiH3)(CO)⁺ is a mixture of spins (⟨S²⟩ is 1.02, against 0.75 for a pure doublet), and no energy is corrected for that.", "ωB97M-V": 7.52, "PBE0-D3(BJ)": 7.6, "r²SCAN-D4": 7.48, "B2GP-PLYP-D3(BJ)": 7.7, "CCSD(T)": 7.42}, {"member": "Co(SiCl3)(CO) (X = SiCl3, trichlorosilyl)", "note": "Co(SiCl3)(CO)⁺ has 1 new Co–Cl contact at a bonding distance (2.24 Å). So this value isn't comparable with an intact ion's. The methods disagree on the form of Co(SiCl3)(CO): another is lower in r²SCAN-D4, by up to 0.12 eV. In the reference determinant of CCSD(T), Co(SiCl3)(CO)⁺ is a mixture of spins (⟨S²⟩ is 1.16, against 0.75 for a pure doublet), which makes CCSD(T) and B2GP-PLYP-D3(BJ) less sure.", "ωB97M-V": 7.56, "PBE0-D3(BJ)": 7.57, "r²SCAN-D4": 7.3, "B2GP-PLYP-D3(BJ)": 7.69, "CCSD(T)": 7.35}, {"member": "CoF(CO) (X = F)", "ωB97M-V": 8.69, "PBE0-D3(BJ)": 8.86, "r²SCAN-D4": 9.33, "B2GP-PLYP-D3(BJ)": 9.23, "CCSD(T)": 8.84}, {"member": "CoCl(CO) (X = Cl)", "ωB97M-V": 8.76, "PBE0-D3(BJ)": 8.86, "r²SCAN-D4": 9.2, "B2GP-PLYP-D3(BJ)": 9.27, "CCSD(T)": 8.89}, {"member": "CoBr(CO) (X = Br)", "ωB97M-V": 8.68, "PBE0-D3(BJ)": 8.74, "r²SCAN-D4": 9.02, "B2GP-PLYP-D3(BJ)": 9.2, "CCSD(T)": 8.79}, {"member": "CoI(CO) (X = I)", "note": "The methods disagree on the spin of CoI(CO)⁺: the doublet is lower in B2GP-PLYP-D3(BJ), by up to 0.09 eV. The relaxed CoI(CO)⁺ is taken as the quartet in every method.", "ωB97M-V": 8.45, "PBE0-D3(BJ)": 8.45, "r²SCAN-D4": 8.62, "B2GP-PLYP-D3(BJ)": 9.03, "CCSD(T)": 8.55}, {"member": "Co(acac)(CO) (X = acac, acetylacetonato)", "ωB97M-V": 6.95, "PBE0-D3(BJ)": 7.03, "r²SCAN-D4": 7.34, "B2GP-PLYP-D3(BJ)": 7.51}], "agreement": {"margin": 0.05, "all methods": {"on_each_member's_sign": {"agree": 12, "disagree": 0}, "on_each_pair's_order": {"agree": 57, "disagree": 5, "too_close_to_tell": 4}}, "PBE0-D3(BJ) against ωB97M-V": {"on_each_member's_sign": {"agree": 12, "disagree": 0}, "on_each_pair's_order": {"agree": 63, "disagree": 0, "too_close_to_tell": 3}, "mean_difference": 0.0842, "mean_absolute_difference_as_percent_of_the_mean_size": 1.1, "mean_absolute_difference_in_changes_between_members_as_percent_of_their_mean_size": 7.0}, "r²SCAN-D4 against ωB97M-V": {"on_each_member's_sign": {"agree": 12, "disagree": 0}, "on_each_pair's_order": {"agree": 57, "disagree": 5, "too_close_to_tell": 4}, "mean_difference": 0.297, "mean_absolute_difference_as_percent_of_the_mean_size": 4.5, "mean_absolute_difference_in_changes_between_members_as_percent_of_their_mean_size": 31.9}, "B2GP-PLYP-D3(BJ) against ωB97M-V": {"on_each_member's_sign": {"agree": 12, "disagree": 0}, "on_each_pair's_order": {"agree": 61, "disagree": 1, "too_close_to_tell": 4}, "mean_difference": 0.467, "mean_absolute_difference_as_percent_of_the_mean_size": 6.0, "mean_absolute_difference_in_changes_between_members_as_percent_of_their_mean_size": 19.4}, "CCSD(T) against ωB97M-V": {"on_each_member's_sign": {"agree": 10, "disagree": 0}, "on_each_pair's_order": {"agree": 40, "disagree": 1, "too_close_to_tell": 4}, "mean_difference": 0.086, "mean_absolute_difference_as_percent_of_the_mean_size": 1.9, "mean_absolute_difference_in_changes_between_members_as_percent_of_their_mean_size": 18.1}}}, {"quantity": "the adiabatic electron affinity, in eV", "methods_and_checks": ["Single points in PySCF, in a triple-zeta basis with diffuse functions (quadruple zeta for CCSD(T)), on ωB97X-D3(BJ) structures, with a shared spin–orbit shift and, unless the value is vertical, zero-point energy. A member may never have been made. Each ion has the lowest form that any start reached. Other isomers weren't searched for, and may lie lower. The check that follows covers only the members that are marked as within it. On 36 measured adiabatic electron affinities of transition metals' compounds (mostly oxides and carbonyls, with only two halides), ωB97M-V is off by a mean of 0.20 eV (9.8%), which passes the limit of 12% that was set beforehand, as do its trends."], "members": [{"member": "CoCp(CO) (X = Cp)", "note": "In ωB97M-V, CoCp(CO)⁻ is a mixture of spins (⟨S²⟩ is 0.94, against 0.75 for a pure doublet), and no energy is corrected for that.", "ωB97M-V": 0.83, "PBE0-D3(BJ)": 0.81, "r²SCAN-D4": 1.07, "B2GP-PLYP-D3(BJ)": 0.35, "CCSD(T)": 1.08}, {"member": "Co(MeCp)(CO) (X = MeCp, methylcyclopentadienyl)", "note": "In the reference determinant of B2GP-PLYP-D3(BJ), Co(MeCp)(CO) is a mixture of spins (⟨S²⟩ is 2.17, against 2.00 for a pure triplet), which makes B2GP-PLYP-D3(BJ) less sure. In ωB97M-V, Co(MeCp)(CO)⁻ is a mixture of spins (⟨S²⟩ is 0.94, against 0.75 for a pure doublet), and no energy is corrected for that.", "ωB97M-V": 0.8, "PBE0-D3(BJ)": 0.77, "r²SCAN-D4": 1.02, "B2GP-PLYP-D3(BJ)": 0.36}, {"member": "Co(allyl)(CO) (X = allyl, allyl)", "note": "In the reference determinant of CCSD(T), Co(allyl)(CO)⁻ is a mixture of spins (⟨S²⟩ is 1.27, against 0.75 for a pure doublet), which makes CCSD(T) and B2GP-PLYP-D3(BJ) less sure.", "ωB97M-V": 0.98, "PBE0-D3(BJ)": 0.99, "r²SCAN-D4": 1.25, "B2GP-PLYP-D3(BJ)": 0.76, "CCSD(T)": 1.28}, {"member": "CoH(CO) (X = H)", "note": "The double hybrid lies 0.69 eV outside the other functionals' range for this value. Either side may be wrong, as where one determinant describes a species badly. In ωB97M-V, CoH(CO)⁻ is a mixture of spins (⟨S²⟩ is 1.04, against 0.75 for a pure doublet), and no energy is corrected for that.", "ωB97M-V": 1.0, "PBE0-D3(BJ)": 1.06, "r²SCAN-D4": 1.37, "B2GP-PLYP-D3(BJ)": 0.31, "CCSD(T)": 1.34}, {"member": "CoMe(CO) (X = Me)", "note": "The double hybrid lies 0.71 eV outside the other functionals' range for this value. Either side may be wrong, as where one determinant describes a species badly. In ωB97M-V, CoMe(CO)⁻ is a mixture of spins (⟨S²⟩ is 1.04, against 0.75 for a pure doublet), and no energy is corrected for that.", "ωB97M-V": 1.04, "PBE0-D3(BJ)": 1.07, "r²SCAN-D4": 1.38, "B2GP-PLYP-D3(BJ)": 0.33, "CCSD(T)": 1.37}, {"member": "Co(SiH3)(CO) (X = SiH3, silyl)", "note": "ωB97M-V is 0.40 eV from CCSD(T) for this value, so the main value is unsure. In ωB97M-V, Co(SiH3)(CO)⁻ is a mixture of spins (⟨S²⟩ is 0.95, against 0.75 for a pure doublet), and no energy is corrected for that.", "ωB97M-V": 1.38, "PBE0-D3(BJ)": 1.45, "r²SCAN-D4": 1.79, "B2GP-PLYP-D3(BJ)": 0.88, "CCSD(T)": 1.77}, {"member": "Co(SiCl3)(CO) (X = SiCl3, trichlorosilyl)", "note": "The methods disagree on the form of Co(SiCl3)(CO): another is lower in r²SCAN-D4, by up to 0.12 eV. ωB97M-V is 0.41 eV from CCSD(T) for this value, so the main value is unsure. Its own record has more doubts.", "ωB97M-V": 2.03, "PBE0-D3(BJ)": 2.07, "r²SCAN-D4": 2.4, "B2GP-PLYP-D3(BJ)": 2.01, "CCSD(T)": 2.44}, {"member": "CoF(CO) (X = F)", "note": "In ωB97M-V, CoF(CO)⁻ is a mixture of spins (⟨S²⟩ is 1.01, against 0.75 for a pure doublet), and no energy is corrected for that.", "ωB97M-V": 1.43, "PBE0-D3(BJ)": 1.44, "r²SCAN-D4": 1.76, "B2GP-PLYP-D3(BJ)": 0.83, "CCSD(T)": 1.74}, {"member": "CoCl(CO) (X = Cl)", "note": "ωB97M-V is 0.36 eV from CCSD(T) for this value, so the main value is unsure. In ωB97M-V, CoCl(CO)⁻ is a mixture of spins (⟨S²⟩ is 0.95, against 0.75 for a pure doublet), and no energy is corrected for that.", "ωB97M-V": 1.63, "PBE0-D3(BJ)": 1.65, "r²SCAN-D4": 1.99, "B2GP-PLYP-D3(BJ)": 1.21, "CCSD(T)": 1.99}, {"member": "CoBr(CO) (X = Br)", "note": "ωB97M-V is 0.37 eV from CCSD(T) for this value, so the main value is unsure. In ωB97M-V, CoBr(CO)⁻ is a mixture of spins (⟨S²⟩ is 0.94, against 0.75 for a pure doublet), and no energy is corrected for that.", "ωB97M-V": 1.67, "PBE0-D3(BJ)": 1.69, "r²SCAN-D4": 2.03, "B2GP-PLYP-D3(BJ)": 1.29, "CCSD(T)": 2.04}, {"member": "CoI(CO) (X = I)", "note": "ωB97M-V is 0.37 eV from CCSD(T) for this value, so the main value is unsure. In ωB97M-V, CoI(CO)⁻ is a mixture of spins (⟨S²⟩ is 0.92, against 0.75 for a pure doublet), and no energy is corrected for that.", "ωB97M-V": 1.72, "PBE0-D3(BJ)": 1.75, "r²SCAN-D4": 2.07, "B2GP-PLYP-D3(BJ)": 1.41, "CCSD(T)": 2.1}, {"member": "Co(acac)(CO) (X = acac, acetylacetonato)", "note": "The double hybrid lies 0.76 eV outside the other functionals' range for this value. Either side may be wrong, as where one determinant describes a species badly. In ωB97M-V, Co(acac)(CO)⁻ is a mixture of spins (⟨S²⟩ is 1.01, against 0.75 for a pure doublet), and no energy is corrected for that.", "ωB97M-V": 0.58, "PBE0-D3(BJ)": 0.62, "r²SCAN-D4": 0.94, "B2GP-PLYP-D3(BJ)": -0.18}], "agreement": {"margin": 0.05, "all methods": {"on_each_member's_sign": {"agree": 11, "disagree": 1}, "on_each_pair's_order": {"agree": 55, "disagree": 2, "too_close_to_tell": 9}}, "PBE0-D3(BJ) against ωB97M-V": {"on_each_member's_sign": {"agree": 12, "disagree": 0}, "on_each_pair's_order": {"agree": 60, "disagree": 0, "too_close_to_tell": 6}, "mean_difference": 0.0233, "mean_absolute_difference_as_percent_of_the_mean_size": 2.5, "mean_absolute_difference_in_changes_between_members_as_percent_of_their_mean_size": 6.3}, "r²SCAN-D4 against ωB97M-V": {"on_each_member's_sign": {"agree": 12, "disagree": 0}, "on_each_pair's_order": {"agree": 60, "disagree": 0, "too_close_to_tell": 6}, "mean_difference": 0.332, "mean_absolute_difference_as_percent_of_the_mean_size": 26.4, "mean_absolute_difference_in_changes_between_members_as_percent_of_their_mean_size": 11.9}, "B2GP-PLYP-D3(BJ) against ωB97M-V": {"on_each_member's_sign": {"agree": 11, "disagree": 1}, "on_each_pair's_order": {"agree": 55, "disagree": 1, "too_close_to_tell": 10}, "mean_difference": -0.461, "mean_absolute_difference_as_percent_of_the_mean_size": 36.6, "mean_absolute_difference_in_changes_between_members_as_percent_of_their_mean_size": 47.4}, "CCSD(T) against ωB97M-V": {"on_each_member's_sign": {"agree": 10, "disagree": 0}, "on_each_pair's_order": {"agree": 40, "disagree": 0, "too_close_to_tell": 5}, "mean_difference": 0.344, "mean_absolute_difference_as_percent_of_the_mean_size": 25.1, "mean_absolute_difference_in_changes_between_members_as_percent_of_their_mean_size": 12.1}}}, {"quantity": "the peak of the total cross section for ionisation by electrons, in Å²", "methods_and_checks": ["The binary-encounter-Bethe (BEB) model, on PySCF's Hartree–Fock orbitals with its threshold moved to DFT's ionisation energy, or on G₀W₀'s levels from ωB97X-D3(BJ). Both have core potentials beyond Ne. On 1 measured peak cross section of a transition metal's compound, BEB on Hartree–Fock's levels is off by 0.30 Å² (2.0%), but that is too few to judge."], "members": [{"member": "CoCp(CO) (X = Cp)", "note": "Hartree–Fock's electronic state is only partly like DFT's, so the sum on its levels is rougher than usual.", "BEB on Hartree–Fock's levels": 15.9, "BEB on G₀W₀'s levels": 18.8}, {"member": "Co(MeCp)(CO) (X = MeCp, methylcyclopentadienyl)", "note": "Hartree–Fock's electronic state is only partly like DFT's, so the sum on its levels is rougher than usual. In the reference determinant of B2GP-PLYP-D3(BJ), Co(MeCp)(CO) is a mixture of spins (⟨S²⟩ is 2.17, against 2.00 for a pure triplet), which makes B2GP-PLYP-D3(BJ) less sure.", "BEB on Hartree–Fock's levels": 18.4, "BEB on G₀W₀'s levels": 21.8}, {"member": "Co(allyl)(CO) (X = allyl, allyl)", "note": "Hartree–Fock's electronic state is only partly like DFT's, so the sum on its levels is rougher than usual.", "BEB on Hartree–Fock's levels": 12.7, "BEB on G₀W₀'s levels": 15.5}, {"member": "CoH(CO) (X = H)", "BEB on Hartree–Fock's levels": 6.55, "BEB on G₀W₀'s levels": 7.72}, {"member": "CoMe(CO) (X = Me)", "BEB on Hartree–Fock's levels": 9.04, "BEB on G₀W₀'s levels": 10.7}, {"member": "Co(SiH3)(CO) (X = SiH3, silyl)", "BEB on Hartree–Fock's levels": 10.5, "BEB on G₀W₀'s levels": 11.8}, {"member": "Co(SiCl3)(CO) (X = SiCl3, trichlorosilyl)", "note": "The methods disagree on the form of Co(SiCl3)(CO): another is lower in r²SCAN-D4, by up to 0.12 eV.", "BEB on Hartree–Fock's levels": 17.5, "BEB on G₀W₀'s levels": 20.3}, {"member": "CoF(CO) (X = F)", "BEB on Hartree–Fock's levels": 6.65, "BEB on G₀W₀'s levels": 8.2}, {"member": "CoCl(CO) (X = Cl)", "BEB on Hartree–Fock's levels": 8.76, "BEB on G₀W₀'s levels": 9.98}, {"member": "CoBr(CO) (X = Br)", "BEB on Hartree–Fock's levels": 9.7, "BEB on G₀W₀'s levels": 10.8}, {"member": "CoI(CO) (X = I)", "BEB on Hartree–Fock's levels": 11.1, "BEB on G₀W₀'s levels": 12.1}, {"member": "Co(acac)(CO) (X = acac, acetylacetonato)", "BEB on Hartree–Fock's levels": 18.9, "BEB on G₀W₀'s levels": 23.0}], "agreement": {"BEB on G₀W₀'s levels against BEB on Hartree–Fock's levels": {"on_each_member's_sign": {"agree": 12, "disagree": 0}, "on_each_pair's_order": {"agree": 66, "disagree": 0}, "mean_difference": 2.08, "mean_absolute_difference_as_percent_of_the_mean_size": 17.2, "mean_absolute_difference_in_changes_between_members_as_percent_of_their_mean_size": 22.9}}}, {"quantity": "the mean static electronic polarisability, in Å³", "methods_and_checks": ["ωB97M-V without its VV10 term, in PySCF, with all electrons in x2c-TZVPPall and diffuse functions. The polarisability is the electronic part alone, from the dipole in small static fields. The check that follows covers only the members that are marked as within it. On 16 measured polarisabilities (of hydrides, halides, three metallocenes and OsO4), ωB97M-V is off by a mean of 0.31 Å³ (3.6%), which passes the limit of 6% that was set beforehand, as do its trends."], "members": [{"member": "CoCp(CO) (X = Cp)", "ωB97M-V": 14.4}, {"member": "Co(MeCp)(CO) (X = MeCp, methylcyclopentadienyl)", "note": "In the reference determinant of B2GP-PLYP-D3(BJ), Co(MeCp)(CO) is a mixture of spins (⟨S²⟩ is 2.17, against 2.00 for a pure triplet), which makes B2GP-PLYP-D3(BJ) less sure.", "ωB97M-V": 16.2}, {"member": "Co(allyl)(CO) (X = allyl, allyl)", "ωB97M-V": 12.8}, {"member": "CoH(CO) (X = H)", "ωB97M-V": 6.92}, {"member": "CoMe(CO) (X = Me)", "ωB97M-V": 8.88}, {"member": "Co(SiH3)(CO) (X = SiH3, silyl)", "ωB97M-V": 11.9}, {"member": "Co(SiCl3)(CO) (X = SiCl3, trichlorosilyl)", "note": "The methods disagree on the form of Co(SiCl3)(CO): another is lower in r²SCAN-D4, by up to 0.12 eV.", "ωB97M-V": 16.8}, {"member": "CoF(CO) (X = F)", "ωB97M-V": 6.24}, {"member": "CoCl(CO) (X = Cl)", "ωB97M-V": 8.82}, {"member": "CoBr(CO) (X = Br)", "ωB97M-V": 10.1}, {"member": "CoI(CO) (X = I)", "ωB97M-V": 12.4}, {"member": "Co(acac)(CO) (X = acac, acetylacetonato)", "ωB97M-V": 17.1}]}]}